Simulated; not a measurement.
{"formula": "TbN", "space_group": "Fm-3m", "property": "the elastic constants, and the bulk, shear and Young's moduli", "method": {"name": "small strains, starting from the crystal as relaxed in vdW-DF2", "program": "VASP 6.6.1", "run_in": "vdW-DF2", "as_run": ["VASP strained the relaxed crystal, in vdW-DF2."], "in_general": "The cell is strained slightly along each independent direction, its atoms are relaxed, and the elastic constants are read from the stresses, in the ground state's own method and magnetic order. The moduli are Hill's means for a dense polycrystal at 0 K. They say how a perfect crystal gives at first, and nothing of when it yields or breaks. Our DFT code, VASP or ABINIT gives the forces and stresses, and our own scripts fit the constants to them. Outside our DFT code they also relax the atoms, and they correct VASP's stress for its cutoff.", "caveats": ["Our PAW files hold the 4f electrons of Tb in the core, as those of a trivalent ion, so its 4f moments and levels are left out unless a method treats that shell by name."]}, "notes": ["VASP strained the relaxed crystal, in vdW-DF2."], "structure": {"cell": {"a": 5.037}, "sites": [["Tb", "4a", 0, 0, 0], ["N", "4b", 0.5, 0.5, 0.5]], "relaxed_in": "vdW-DF2", "starting_structure": "a measured one from the Crystallography Open Database"}, "values": {"bulk_modulus_in_GPa": 147, "shear_modulus_in_GPa": 111, "Young's_modulus_in_GPa": 266}, "notes_on_the_results": {"notes": ["Elastic constants in GPa (atoms relaxed under strains of about 1%): C₁₁ = 289, C₁₂ = 75.9, C₄₄ = 114.", "A polycrystal, by Hill's mean: bulk modulus 147 GPa, shear modulus 111 GPa, Young's modulus 266 GPa, Poisson's ratio 0.20."]}, "run_times": {"this_calculation": ["The learned potential PET-OMat, finite-difference Hessian to precondition DFT's relaxation, 2 runs (2 atoms): 1 s each on 4 vCPUs (Intel Xeon).", "VASP, vdW-DF2 relaxation in a fixed cell for the elastic constants, 2 runs (2 atoms, 23×23×23 k-mesh, 1 step): 92 to 94 s each on 16 vCPUs.", "Together these used 50 vCPU-minutes."]}}